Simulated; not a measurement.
{"formula": "RbAg7Br12", "space_group": "Im-3", "property": "band gap", "method": {"name": "HSE06, without phonons or spin–orbit coupling", "program": "dft", "known_error": "In our tests HSE06 left no gap in two magnets that are measured to have one of about 1 eV or more."}, "notes": ["The calculation keeps the crystal's symmetry, so it could miss a gap that needs orbitals or charges to order, or atoms to pair.", "The remaining notes are on the crystal's structure and ground state.", "Without a U, r²SCAN+rVV10 can turn an insulating oxide or halide with moments into a metal.", "r²SCAN+rVV10 can give a metal moments that are too large, or that the real one lacks, and can choose the wrong order."], "caution": "Some of these results are doubtful; see the notes after them.", "structure": {"cell": {"a": 10.233}, "sites": [["Rb", "2a", 0, 0, 0], ["Ag", "6b", 0, 0.5, 0.5], ["Ag", "8c", 0.25, 0.25, 0.25], ["Br", "24g", 0, 0.1804, 0.3124]], "relaxed_in": "r²SCAN+rVV10", "starting_structure": "a calculated one from the Alexandria database"}, "values": {"band_gap_eV": 0.0, "sizes_of_the_largest_moments_within_atomic_spheres_μB": {"Ag": 0.24, "Br": 0.19}}, "ground_state": {"method": "r²SCAN+rVV10", "program": "dft", "energy_above_hull_meV_per_atom": 13, "band_gap_eV": 0.0, "magnetic_order": "ferromagnetic", "kind_of_order_is_decided_in_this_method": false}, "notes_on_the_results": {"notes": ["It isn't counted as a half-metal in HSE06: the majority spin has a gap of 3.09 eV, but the Fermi level lies at or beyond its lower edge.", "HSE06's run for the gap ends with other moments than the ground state's: the net moment per formula unit goes from 1.16 to 4.00 μB.", "The remaining notes are on the crystal's structure and ground state.", "The magnetic order is undecided, since the lowest states are too close to rank with confidence."]}, "run_times": {"this_property": ["HSE06 single point with band energies (20 atoms, 3×3×3 k-mesh, bands at 5 k-points, spin-polarised): 1.9 min on 16 vCPUs (Intel Xeon).", "PBEsol+U single point (20 atoms, 2×2×2 k-mesh, spin-polarised): 19 s on 4 vCPUs (Intel Xeon).", "HSE06 single point (20 atoms, 3×3×3 k-mesh, spin-polarised): 1.7 min on 16 vCPUs (Intel Xeon).", "Together these used 59 vCPU-minutes."]}}